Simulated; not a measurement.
{"material": "ZrRe2", "space_group": "P6_3/mmc (194)", "method": "Plane-wave PAW DFT in our DFT code, on a perfect, fully ordered crystal, which may really be disordered, or stable only at another pressure or temperature. The main method, r²SCAN, relaxed it at 0 K within its space group, and searched its primitive cell for a lower electronic or magnetic state. Its Fermi surface is in r²SCAN, PBEsol, LAK (the meta-GGA of Lebeda, Aschebrock and Kümmel), HSE06 and r²SCAN with spin–orbit coupling, all from that structure and any moments, with no further search. Spin–orbit coupling is left out unless it's named. The interpolated bands were cut into sheets at a row of energies, for a thermal mean at 295 K, and Chambers's formula was summed over the electrons' semiclassical orbits on them, without magnetic breakdown. Except in any section on phonons, the scattering isn't calculated. Every state is assumed to have either the same mean free path λ or the same relaxation time, whose size then cancels from the weak-field Hall coefficient. In PBEsol and r²SCAN with spin–orbit coupling the sheets are the program's coarser ones, since the run with the usual ones failed. The Hall tensors for assumed scattering in PBEsol and r²SCAN with spin–orbit coupling, at 295 K, and any bands' parts of them, come instead from further runs, in which our own code summed the weak-field limit of Chambers's formula over the sheets' triangles, with no orbits. Those sheets were cut at the usual accuracy, though in PBEsol and r²SCAN with spin–orbit coupling without the program's optional refinement.", "definitions": "The Hall tensor R is that of E = (R B) × J, and is negative for electrons. Its mean is a third of its trace. The Hall density is 1/|eR|, from that mean, and counts the carriers only for a single round pocket. ρλ is the resistivity times an equal path, and its mean is that of the mean conductivity. The Hall mobility is the size of the mean R over the mean resistivity, so in an anisotropic metal it mixes directions. It's left out where the anisotropy is extreme, or puts it above the mobility for every choice of axes. The ballistic conductance is per area of the named plane. x lies along a, y in the plane of a and b, and z at right angles to both.", "tests": "Our tests, as shares of a Hall tensor's largest component (or of 0.5e-10 m³/C, if that is more), for assumed scattering: in the main method, finer meshes and sheets moved about 4,000 metals' tensors at 0 K by a median 0.3%, about one in 100 by over 10%, and the worst by 56%. Our own sum over the triangles stands in for the orbits where the usual sheets failed, where ρλ differs over tenfold between directions, or where the tensors at 0 and 295 K lie very far apart. In PBEsol, VASP with BoltzTraP2 repeated 131 cells of up to 8 atoms within a median 2.5% for equal paths and 5% for equal times, though a tenth were over about 20% off, and the worst 73%. The finer settings moved the mean transverse magnetoresistance at 100 T nm by a median 0.3% of itself and up to 20%, where it's over 0.001%. HSE06's k-mesh is twice as coarse as the others', and neither it nor the phonons' meshes were tested.", "lab_check": "Our Hall coefficients missed their lab check, which was fixed beforehand for equal paths. In 15 nonmagnetic compounds at room temperature, two of them silicides and none an aluminide, the main method's differed from the measured ones by a median 59%, with one sign wrong, and 5 of 14 elements' signs were wrong too. For equal times the compounds' differed by 57%, with no sign wrong. With the phonons' own scattering they differed by 39%, with no sign wrong, in the 14 that gave a value. Most of the measurements are of films or were read off figures, and three doubtful ones were left out. Other studies of three of our worst misses, which we looked for only afterwards, differ from those used by up to tenfold and lie nearer to ours, so these figures may overstate our errors up to twofold.", "series": ["Crystals in P6_3/mmc with 2+6 Re and 4 X in the primitive cell: Hall coefficients", "Crystals in P6_3/mmc with 4 Zr and 2+6 X in the primitive cell: Hall coefficients"], "doubts": ["Some of these results are doubtful; see the notes after them."], "with_the_phonons'_scattering": "Its phonons weren't calculated, so its stability is unchecked too.", "Hall_coefficient_at_295_K_for_assumed_scattering_1e-10_m3_C": {"r²SCAN": {"equal_mean_free_paths": {"field along a": -0.674, "field along c": 3.3, "mean": 0.652}, "equal_relaxation_times": {"field along a": -1.16, "field along c": 3.93, "mean": 0.538}}, "PBEsol": {"equal_mean_free_paths": {"field along a": -0.63, "field along c": 3.25, "mean": 0.663}, "equal_relaxation_times": {"field along a": -1.18, "field along c": 3.64, "mean": 0.429}}, "LAK": {"equal_mean_free_paths": {"field along a": -0.758, "field along c": 3.27, "mean": 0.586}, "equal_relaxation_times": {"field along a": -1.01, "field along c": 3.98, "mean": 0.653}}, "HSE06": {"equal_mean_free_paths": {"field along a": -0.827, "field along c": 3.54, "mean": 0.63}, "equal_relaxation_times": {"field along a": -0.929, "field along c": 4.66, "mean": 0.935}}, "r²SCAN with spin–orbit coupling": {"equal_mean_free_paths": {"field along a": -1.6, "field along c": 1.64, "mean": -0.52}, "equal_relaxation_times": {"field along a": -0.913, "field along c": 1.92, "mean": 0.029}}}, "its_mean_for_equal_paths": {"sign": "The methods disagree on its sign.", "range_across_methods_1e-10_m3_C": 1.18, "as_percent_of_their_mean_size": 190.0}, "from_that_mean": {"r²SCAN": {"sign": "as of holes", "Hall_density_1e22_per_cm3": 9.58, "Hall_density_per_atom": 1.66, "Hall_mobility_for_each_nm_of_path_cm2_V_s": 0.564}, "PBEsol": {"sign": "as of holes", "Hall_density_1e22_per_cm3": 9.42, "Hall_density_per_atom": 1.64, "Hall_mobility_for_each_nm_of_path_cm2_V_s": 0.577}, "LAK": {"sign": "as of holes", "Hall_density_1e22_per_cm3": 10.7, "Hall_density_per_atom": 1.85, "Hall_mobility_for_each_nm_of_path_cm2_V_s": 0.503}, "HSE06": {"sign": "as of holes", "Hall_density_1e22_per_cm3": 9.91, "Hall_density_per_atom": 1.72, "Hall_mobility_for_each_nm_of_path_cm2_V_s": 0.524}, "r²SCAN with spin–orbit coupling": {"sign": "as of electrons", "Hall_density_1e22_per_cm3": 12.0, "Hall_density_per_atom": 2.08, "Hall_mobility_for_each_nm_of_path_cm2_V_s": 0.388}}, "by_band_in_r²SCAN_for_equal_paths": {"about": "The bands near the Fermi level, upwards in energy, but for those with next to no part. Two that a screw axis sticks together on a face of the zone count as one.", "bands": [{"percent_of_the_conductivity": 12.0, "part_of_the_mean_Hall_coefficient_1e-10_m3_C": 0.728}, {"percent_of_the_conductivity": 36.9, "part_of_the_mean_Hall_coefficient_1e-10_m3_C": 1.79}, {"percent_of_the_conductivity": 48.8, "part_of_the_mean_Hall_coefficient_1e-10_m3_C": -1.49}, {"percent_of_the_conductivity": 2.3, "part_of_the_mean_Hall_coefficient_1e-10_m3_C": -0.376}]}, "magnetoresistance": {"about": "The rise of the resistivity in a field, in % and to no finer than 0.001, for equal paths. It depends only on the field times the path. A mean is over fields and currents along x, y and z. These values have no lab check.", "transverse_mean": {"r²SCAN": {"100 T nm": 0.95, "1000 T nm": 33.0}, "PBEsol": {"100 T nm": 1.1, "1000 T nm": 34.0}, "LAK": {"100 T nm": 0.94, "1000 T nm": 33.0}, "HSE06": {"100 T nm": 0.96, "1000 T nm": 33.0}, "r²SCAN with spin–orbit coupling": {"100 T nm": 1.1, "1000 T nm": 39.0}}, "longitudinal_mean": {"r²SCAN": {"100 T nm": 0.31, "1000 T nm": 6.9}, "PBEsol": {"100 T nm": 0.35, "1000 T nm": 7.4}, "LAK": {"100 T nm": 0.31, "1000 T nm": 6.7}, "HSE06": {"100 T nm": 0.3, "1000 T nm": 6.3}, "r²SCAN with spin–orbit coupling": {"100 T nm": 0.27, "1000 T nm": 6.7}}, "in_r²SCAN_at_100_T_nm": {"field along x": {"current along x": 0.37, "current along y": 0.73, "current along z": 1.0}, "field along y": {"current along x": 0.73, "current along y": 0.37, "current along z": 1.0}, "field along z": {"current along x": 1.1, "current along y": 1.1, "current along z": 0.18}}}, "Fermi_surface": {"r²SCAN": {"rho_lambda_1e-16_ohm_m2": {"along a": 12.2, "along c": 10.4, "mean": 11.6}, "mean_speed_1e5_m_s": 4.11, "ballistic_conductance_1e15_S_m2": {"(0001)": 0.657, "(10-10)": 0.613, "(11-20)": 0.62, "(10-11)": 0.646}}, "PBEsol": {"rho_lambda_1e-16_ohm_m2": {"along a": 12.0, "along c": 10.5, "mean": 11.5}, "mean_speed_1e5_m_s": 3.68, "ballistic_conductance_1e15_S_m2": {"(0001)": 0.655, "(10-10)": 0.62, "(11-20)": 0.626, "(10-11)": 0.651}}, "LAK": {"rho_lambda_1e-16_ohm_m2": {"along a": 12.5, "along c": 10.3, "mean": 11.7}, "mean_speed_1e5_m_s": 4.36, "ballistic_conductance_1e15_S_m2": {"(0001)": 0.665, "(10-10)": 0.605, "(11-20)": 0.614, "(10-11)": 0.638}}, "HSE06": {"rho_lambda_1e-16_ohm_m2": {"along a": 12.9, "along c": 10.5, "mean": 12.0}, "mean_speed_1e5_m_s": 5.06, "ballistic_conductance_1e15_S_m2": {"(0001)": 0.651, "(10-10)": 0.584, "(11-20)": 0.594, "(10-11)": 0.618}}, "r²SCAN with spin–orbit coupling": {"rho_lambda_1e-16_ohm_m2": {"along a": 13.7, "along c": 12.8, "mean": 13.4}, "mean_speed_1e5_m_s": 3.2, "ballistic_conductance_1e15_S_m2": {"(0001)": 0.556, "(10-10)": 0.537, "(11-20)": 0.551, "(10-11)": 0.557}}}, "at_0_K": {"Hall_coefficient_1e-10_m3_C": {"r²SCAN": {"equal_mean_free_paths": {"field along a": -0.512, "field along c": 3.29, "mean": 0.756}, "equal_relaxation_times": {"field along a": -1.2, "field along c": 3.97, "mean": 0.525}}}, "largest_change_of_a_component_with_finer_meshes_and_sheets_in_r²SCAN": {"equal_mean_free_paths": {"1e-10_m3_C": 0.003, "percent_of_the_largest_component": 0.1}, "equal_relaxation_times": {"1e-10_m3_C": 0.009, "percent_of_the_largest_component": 0.2}}}, "copper_calculated_likewise": {"Hall_coefficient_at_295_K_1e-10_m3_C": {"with_the_phonons'_scattering": {"r²SCAN": -0.399, "PBEsol": -0.389, "RPBE": -0.477}, "equal_mean_free_paths": {"r²SCAN": -0.357, "PBEsol": -0.358, "LAK": -0.35, "HSE06": -0.375}, "equal_relaxation_times": {"r²SCAN": -0.452, "PBEsol": -0.453, "LAK": -0.444, "HSE06": -0.472}}, "transverse_magnetoresistance_at_100_T_nm_percent": {"r²SCAN": 0.027, "PBEsol": 0.027, "LAK": 0.027, "HSE06": 0.028}}, "structure_in_r²SCAN": {"conventional_cell": {"lengths_A": [5.2729, 5.2729, 8.6545], "angles_deg": [90.0, 90.0, 120.0]}, "primitive_vectors_A": [[5.2729, 0.0, 0.0], [-2.6364, 4.5665, 0.0], [0.0, 0.0, 8.6545]], "fractional_sites": [["Zr", 0.3333, 0.6667, 0.0618], ["Zr", 0.6667, 0.3333, 0.5618], ["Zr", 0.6667, 0.3333, 0.9382], ["Zr", 0.3333, 0.6667, 0.4382], ["Re", 0.0, 0.0, 0.0], ["Re", 0.0, 0.0, 0.5], ["Re", 0.8286, 0.6572, 0.25], ["Re", 0.3428, 0.1714, 0.25], ["Re", 0.8286, 0.1714, 0.25], ["Re", 0.1714, 0.3428, 0.75], ["Re", 0.6572, 0.8286, 0.75], ["Re", 0.1714, 0.8286, 0.75]]}, "notes_on_the_results": {"doubts": ["In HSE06 the program warned of a possible lower state, with a gap or unpaired spins, though true metals can get that warning too. None was searched for.", "In r²SCAN its bands' parts of the mean Hall coefficient for equal paths nearly cancel, so unequal scattering could change even its sign."]}, "run_times": ["r²SCAN relaxation of the crystal, with a search for lower electronic states, in our DFT code (12 atoms): 239 s on 32 vCPUs (Intel Xeon).", "r²SCAN Fermi sheets at 295 K, with their orbits in a magnetic field, in our DFT code (12 atoms): 472 s on 16 vCPUs (Intel Xeon).", "r²SCAN Fermi sheets at 0 K, with their orbits in a magnetic field, in our DFT code, 2 runs (12 atoms): 34 to 36 s each on 16 vCPUs (AMD EPYC).", "PBEsol Fermi sheets at 295 K, with their orbits in a magnetic field, in our DFT code, in which at least one calculation stopped for want of memory: 105 s on 16 vCPUs (AMD EPYC).", "PBEsol Fermi sheets at 295 K, with their orbits in a magnetic field, in our DFT code (12 atoms): 43 s on 16 vCPUs (Intel Xeon).", "LAK Fermi sheets at 295 K, with their orbits in a magnetic field, in our DFT code (12 atoms): 111 s on 16 vCPUs (AMD EPYC).", "HSE06 Fermi sheets at 295 K, with their orbits in a magnetic field, in our DFT code (12 atoms): 348 s on 16 vCPUs (Intel Xeon).", "r²SCAN with spin–orbit coupling Fermi sheets at 295 K, with their orbits in a magnetic field, in our DFT code, in which at least one calculation stopped for want of memory: 73 s on 16 vCPUs (AMD EPYC).", "r²SCAN with spin–orbit coupling Fermi sheets at 295 K, with their orbits in a magnetic field, in our DFT code (12 atoms): 61 s on 16 vCPUs (AMD EPYC 9755).", "PBEsol Fermi sheets at 295 K, for the sum over their triangles, in our DFT code (12 atoms): 56 s on 16 vCPUs (Intel Xeon).", "r²SCAN with spin–orbit coupling Fermi sheets at 295 K, for the sum over their triangles, in our DFT code (12 atoms): 225 s on 16 vCPUs (Intel Xeon)."]}